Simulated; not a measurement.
{"material": "AlN with Sc on 33.3% of the cation sites, as a (0001) film at -1% biaxial strain", "series": ["AlN with n Sc on cation sites, in a cell of 48 formula units, as a film at -1% strain: the number n changes", "AlN with 16 Sc on cation sites, in a cell of 48 formula units, as a film: the strain changes", "AlN with 16 X on cation sites, in a cell of 48 formula units, as a film at -1% strain: the element X changes"], "method": "Plane-wave PAW DFT in our DFT code, with static nuclei, in a neutral periodic cell of 48 formula units, Al32Sc16N48. Structures were searched with the learned potential PET-MAD, which also proposed the steps, and relaxed on r²SCAN+rVV10's forces at the k-point (¼, ¼, ¼). Values in r²SCAN, PBEsol and LDA are each relaxed again in that functional, on its own lattice, and HSE06's are single points on the r²SCAN+rVV10 structures. Energies, gaps and charges are taken on four k-points that include Γ, after a search for lower electronic states, which also tries spin in the main method, and in the others if the gap is narrow. A gap is between the last filled and the first empty level there, a defect's included. The smooth cutoff is centred at 570 eV, or 510 eV in HSE06. The film is a bulk cell with no surfaces, whose plane is held at this strain from the same composition's stress-free wurtzite phase (positive is tensile). Its height is free. The cations are in one fixed quasi-random arrangement. Coordinations are Hoppe's effective ones, with their weighted bond lengths. The dopants' and vacancies' sites aren't searched again in the reversed state, so it can differ in energy. Uniform reversal is a climbing elastic band on which the columns of atoms along c are held in step. The atoms are otherwise free. A barrier is its top over the starting state. That top wasn't tested for a second unstable direction, so a lower way may lie beside it. The polarisation is half the charge that a reversal moves along c, by Berry phases. Those phases, and the images' and the reversed state's energies, are at (¼, ¼, ¼). The steepest slope is the field along c at which the band's own path would run downhill throughout. Nothing is relaxed in a field, so it only estimates the intrinsic coercive field. Real films switch by nuclei and moving walls, at lower fields. The free path holds no atoms, and its barrier depends on the cell's size. It was searched with PET-MAD, on which its way between the saddles rests. The other methods have only the saddle that is highest in the main one.", "known_errors": ["The checks against measurements give mean differences, for r²SCAN+rVV10 unless another method is named. Our marks were set beforehand. A value's is in brackets, and changes between compositions or stresses have to be within 50% of their size, with 80% going the right way.", "The polarisation, against the remanent one of AlScN, AlBN, AlYN, AlGdN, GaScN and ZnMgO films: 7% off on 15 values (mark 10%); the changes are 37% off; 6 of 6 go the right way. This met our marks.", "The steepest slope of a uniform reversal's energy against its polarisation, in stress-free cells, against alloy films' coercive fields: 4.0 times as large on 9 values (mark 50%). This missed our marks. In clamped AlScN it's 6 times. Films switch by nuclei and moving walls.", "That slope's relative changes, against those of coercive fields: the changes are 39% off; 12 of 14 go the right way. This met our marks.", "Barriers have no measured values. Other dopants weren't checked, nor the effects of vacancies.", "VASP's r²SCAN+rVV10 differs by 1% on 6 barriers (of 228 meV per formula unit on average).", "In undoped crystals, on 24 barriers (of 409 meV per formula unit on average), the differences from the RPA are 3% for r²SCAN+rVV10, 4% for r²SCAN, 8% for PBEsol, 4% for LDA and 2% for HSE06.", "The free path is searched twice, the second time harder, and the lower sound one is kept. ", "Our DFT code warns that the Berry phases' mesh is coarse, but 2×2×4 k-points changed 7 polarisations by 0.2% at most.", "Another quasi-random arrangement of the dopants changed 12 uniform barriers by 4% on average, and 19 meV per formula unit at most."], "starting_state": {"r²SCAN+rVV10": {"a_A": 3.229, "c_A": 5.058, "c_over_a": 1.566, "mean_u": 0.3893, "least_and_most_buckling_of_a_column_A": [0.38, 0.66], "volume_per_cation_site_A3": 22.83, "by_element": {"Al": {"coordination": 4.0, "bond_A": 1.9, "bader_charge_e": 2.5}, "Sc": {"coordination": 4.0, "bond_A": 2.065, "bader_charge_e": 1.88}, "N": {"coordination": 3.8, "bond_A": 1.938, "bader_charge_e": -2.29}}, "mean_stress_in_the_plane_GPa": -3.1}, "gap_eV": {"r²SCAN+rVV10": 3.87, "HSE06": 4.79}}, "uniform_reversal": {"by the layered hexagonal structure": {"motion": "Each buckled layer flattens, and buckles the other way.", "barrier_meV_per_formula_unit": {"r²SCAN+rVV10": 299.1, "r²SCAN": 310.7, "PBEsol": 253.0, "LDA": 246.0, "HSE06": 296.8}, "polarisation_uC_per_cm2": {"r²SCAN+rVV10": 117.2, "r²SCAN": 117.7, "PBEsol": 115.6, "LDA": 116.3}, "steepest_slope_as_a_field_there_and_back_MV_per_cm": {"r²SCAN+rVV10": [26.8, 26.7], "r²SCAN": [27.3, 27.3], "PBEsol": [23.5, 23.4], "LDA": [23.8, 23.7]}, "reversed_state's_energy_meV_per_formula_unit": {"r²SCAN+rVV10": 1.3, "r²SCAN": 1.3, "PBEsol": 1.2, "LDA": 1.3}, "r²SCAN+rVV10": {"anions'_mean_travel_against_the_cations_A": 1.12, "effective_charge_of_an_anion_over_that_travel_e": -2.98, "images": {"charge_switched_uC_per_cm2": [0.0, 7.4, 18.6, 34.9, 57.1, 85.6, 117.3, 148.9, 177.3, 199.5, 215.8, 227.0, 234.3], "energy_meV_per_formula_unit": [0.0, 12.9, 52.3, 114.4, 192.1, 267.2, 298.7, 267.4, 192.8, 115.4, 53.6, 14.3, 1.3], "largest_force_left_eV_per_A": 0.03}}, "top": {"r²SCAN+rVV10": {"a_A": 3.229, "c_A": 4.53, "c_over_a": 1.403, "mean_u": 0.5002, "least_and_most_buckling_of_a_column_A": [-0.01, 0.01], "volume_per_cation_site_A3": 20.45, "by_element": {"Al": {"coordination": 3.4, "bond_A": 1.833, "bader_charge_e": 2.52}, "Sc": {"coordination": 4.2, "bond_A": 2.025, "bader_charge_e": 1.85}, "N": {"coordination": 3.4, "bond_A": 1.881, "bader_charge_e": -2.29}}, "mean_stress_in_the_plane_GPa": -32.4}, "gap_eV": {"r²SCAN+rVV10": 1.73, "HSE06": 2.49}}}}, "lowest_free_path_found": {"search": "PET-MAD relaxed 10 paths, towards 1 reversed state. The one that was kept, by its r²SCAN+rVV10 top, began as the route by the layered hexagonal structure, taken by single columns. It has 21 high summits in PET-MAD, of which r²SCAN+rVV10 refined 1.", "barrier_meV_per_formula_unit": {"r²SCAN+rVV10": 66.5, "r²SCAN": 63.1, "PBEsol": 65.1, "LDA": 67.3, "HSE06": 62.0}, "r²SCAN+rVV10": {"barrier_eV_per_cell": 3.19, "barrier_over_the_lowest_uniform_one": 0.22, "columns_at_the_top": {"under a fifth of the way": 13, "on their way": 1, "over four fifths of the way": 10}}, "top": {"r²SCAN+rVV10": {"a_A": 3.229, "c_A": 5.123, "c_over_a": 1.587, "mean_u": 0.4869, "least_and_most_buckling_of_a_column_A": [-0.68, 0.68], "volume_per_cation_site_A3": 23.13, "by_element": {"Al": {"coordination": 3.9, "bond_A": 1.888, "bader_charge_e": 2.5}, "Sc": {"coordination": 4.0, "bond_A": 2.067, "bader_charge_e": 1.88}, "N": {"coordination": 3.7, "bond_A": 1.928, "bader_charge_e": -2.29}}, "mean_stress_in_the_plane_GPa": -4.4}, "gap_eV": {"r²SCAN+rVV10": 3.55, "HSE06": 4.37}}}, "changes": {"from": "AlN with Sc on 33.3% of the cation sites, as a (0001) film at 0% biaxial strain", "the barrier to uniform reversal by the layered hexagonal structure, in meV per formula unit": {"r²SCAN+rVV10": 70.3, "r²SCAN": 69.9, "PBEsol": 67.6, "LDA": 69.3, "HSE06": 69.4, "methods_agree_on_the_sign": "yes"}, "the barrier on the lowest free path found, in meV per formula unit": {"r²SCAN+rVV10": 4.6, "r²SCAN": 3.8, "PBEsol": 5.2, "LDA": 6.1, "HSE06": 3.7, "methods_agree_on_the_sign": "yes"}, "the polarisation that reverses by the layered hexagonal structure, in μC/cm²": {"r²SCAN+rVV10": 6.7, "r²SCAN": 6.4, "PBEsol": 7.2, "LDA": 7.7, "methods_agree_on_the_sign": "yes"}}, "r²SCAN+rVV10_structure_at_the_top_by_the_layered_hexagonal_structure": {"cell_A": [[9.687, 0.0, 0.0], [0.0, 11.185, 0.0], [0.0, 0.0, 9.06]], "fractional_positions": {"Al": "0.0005 0.0162 0.9713; 0.1612 0.2499 0.9684; 0.9977 0.1629 0.2324; 0.9935 0.0063 0.4732; 0.1586 0.2486 0.4753; 0.9923 0.1696 0.7123; 0.1565 0.4159 0.7159; 0.9976 0.6754 0.2236; 0.1627 0.9259 0.2262; 0.9909 0.4998 0.4725; 0.9933 0.6674 0.7173; 0.1600 0.9225 0.7182; 0.3320 0.1657 0.2233; 0.5017 0.4067 0.2291; 0.5059 0.2460 0.4756; 0.3346 0.4958 0.9714; 0.5033 0.7391 0.9666; 0.5047 0.9186 0.2276; 0.5097 0.7488 0.4779; 0.5084 0.9128 0.7175; 0.8348 0.2489 0.9708; 0.6672 0.1614 0.2283; 0.6729 0.9983 0.4745; 0.8292 0.2479 0.4742; 0.6734 0.1619 0.7195; 0.8350 0.4139 0.7173; 0.6660 0.4983 0.9714; 0.8375 0.9238 0.2263; 0.6727 0.4999 0.4746; 0.8308 0.7544 0.4737; 0.6765 0.6682 0.7189; 0.8388 0.9206 0.7178", "Sc": "0.1623 0.4104 0.2242; 0.9976 0.4963 0.9667; 0.1651 0.7576 0.9716; 0.1580 0.7544 0.4719; 0.3365 0.9963 0.9730; 0.5028 0.2521 0.9761; 0.3397 0.0008 0.4717; 0.3273 0.1680 0.7221; 0.5089 0.4169 0.7202; 0.3351 0.6666 0.2225; 0.3339 0.4917 0.4731; 0.3335 0.6691 0.7218; 0.6692 0.9980 0.9714; 0.8306 0.4101 0.2256; 0.8304 0.7574 0.9695; 0.6703 0.6661 0.2258", "N": "0.9989 0.0036 0.2273; 0.1637 0.2331 0.2279; 0.9940 0.1684 0.4750; 0.1473 0.4114 0.4695; 0.9992 0.0073 0.7174; 0.1481 0.2559 0.7165; 0.9981 0.1760 0.9700; 0.1775 0.4100 0.9718; 0.9960 0.5157 0.2212; 0.1567 0.7620 0.2236; 0.9834 0.6608 0.4776; 0.1548 0.9301 0.4709; 0.9961 0.5013 0.7199; 0.1512 0.7590 0.7199; 0.9981 0.6672 0.9645; 0.1532 0.9314 0.9737; 0.3377 0.0001 0.2252; 0.5007 0.2427 0.2265; 0.3324 0.1816 0.4750; 0.5177 0.4076 0.4770; 0.3362 0.9853 0.7205; 0.5131 0.2402 0.7238; 0.3211 0.1717 0.9708; 0.5010 0.4272 0.9709; 0.3436 0.4882 0.2284; 0.5022 0.7609 0.2270; 0.3433 0.6721 0.4735; 0.5177 0.9103 0.4765; 0.3206 0.4911 0.7161; 0.5169 0.7504 0.7176; 0.3409 0.6580 0.9704; 0.5033 0.8968 0.9688; 0.6684 0.9985 0.2268; 0.8325 0.2338 0.2302; 0.6671 0.1615 0.4721; 0.8325 0.4124 0.4734; 0.6715 0.9988 0.7194; 0.8301 0.2504 0.7148; 0.6788 0.1700 0.9754; 0.8193 0.4081 0.9697; 0.6550 0.4912 0.2284; 0.8432 0.7636 0.2253; 0.6719 0.6648 0.4724; 0.8359 0.9183 0.4755; 0.6847 0.5082 0.7172; 0.8340 0.7566 0.7186; 0.6612 0.6573 0.9716; 0.8501 0.9298 0.9691"}}, "run_times": ["one route's r²SCAN+rVV10 relaxations and elastic bands in our DFT code, with starts and steps from PET-MAD (96 atoms): 530 s on 8 vCPUs (AMD EPYC).", "a search for paths with PET-MAD, and its r²SCAN+rVV10 saddles in our DFT code, 2 runs (96 atoms): 2,346 to 3,993 s each on 16 vCPUs (AMD EPYC).", "r²SCAN+rVV10 single points in our DFT code, with a search for lower electronic states and Bader charges (96 atoms): 236 s on 16 vCPUs (AMD EPYC).", "the phases, bands and saddle relaxed again in r²SCAN, in our DFT code, with steps from PET-MAD (96 atoms): 507 s on 8 vCPUs (AMD EPYC).", "r²SCAN single points in our DFT code, with a search for lower electronic states (96 atoms): 137 s on 16 vCPUs (AMD EPYC).", "the phases, bands and saddle relaxed again in PBEsol, in our DFT code, with steps from PET-MAD (96 atoms): 358 s on 8 vCPUs (AMD EPYC).", "PBEsol single points in our DFT code, with a search for lower electronic states (96 atoms): 23 s on 16 vCPUs (AMD EPYC).", "the phases, bands and saddle relaxed again in LDA, in our DFT code, with steps from PET-MAD (96 atoms): 619 s on 8 vCPUs (AMD EPYC).", "LDA single points in our DFT code, with a search for lower electronic states (96 atoms): 27 s on 16 vCPUs (AMD EPYC).", "HSE06 single points in our DFT code, with a search for lower electronic states (96 atoms): 34 s on one H100.", "r²SCAN+rVV10 single points in our DFT code, with a search for lower electronic states and Berry phases (96 atoms): 287 s on 16 vCPUs (AMD EPYC).", "r²SCAN single points in our DFT code, with a search for lower electronic states and Berry phases (96 atoms): 284 s on 16 vCPUs (Intel Xeon).", "PBEsol single points in our DFT code, with a search for lower electronic states and Berry phases (96 atoms): 74 s on 16 vCPUs (AMD EPYC).", "LDA single points in our DFT code, with a search for lower electronic states and Berry phases (96 atoms): 57 s on 16 vCPUs (AMD EPYC)."]}